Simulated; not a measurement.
{"formula": "Sr3Ga2Si3", "space_group": "Cmcm", "property": "optical response and colour of a metal", "method": {"name": "r²SCAN", "program": "dft", "known_error": "In our tests on 21 metals, its reflectance near 633 nm missed the measured one by 4 percentage points in the median, but by 19 to 28 in copper, TiN and AuAl₂, and in an earlier test by 38 in VN."}, "notes": ["The spectrum is that of independent particles, without local fields or spin–orbit coupling. The free electrons' damping isn't calculated, but taken as 0.1 eV. The transitions between bands are smeared by 0.1 eV, and their lifetimes, which would smooth peaks and dips, are left out.", "A reflectance is a flat surface's at normal incidence, and the colour is that of its mirror reflection in daylight. They and ε are means over polarisations. The film is free-standing and has that mean ε, and the sunlight is AM1.5G. The sphere is far smaller than the wavelength, and a value for a range is a mean over photon energy.", "The lowest plasmon is taken as the first energy at which ε₁ rises through zero with an ε₂ under 2, or under 5 if that zero is sharp. The strongest peak of energy loss can lie far higher. Over 8 eV ε₁ often grazes zero, so the plasmon can be many eV wide, and another zero could have counted. Its energy hasn't been tested against measurement."], "structure": {"cell": {"a": 4.265, "b": 11.764, "c": 15.948}, "sites": [["Sr", "4c", 0, 0.0297, 0.25], ["Sr", "8f", 0, 0.339, 0.0941], ["Ga", "8f", 0, 0.3715, 0.6178], ["Si", "4c", 0, 0.7456, 0.25], ["Si", "8f", 0, 0.0682, 0.053]], "relaxed_in": "r²SCAN", "starting_structure": "a calculated one from the Alexandria database"}, "values": {"unscreened_plasma_energy_of_free_electrons_eV": 2.66, "least_unscreened_plasma_energy_over_polarisations_eV": 1.91, "polarisation_of_plasmon_and_onset": "along a", "lowest_plasmon_eV": 12.67, "interband_onset_eV": null, "reflectance_percent": {"450 nm": 43, "550 nm": 43, "633 nm": 41, "650 nm": 41}, "permittivity_at_633_nm": {"ε1": 6.6, "ε2": 13}, "interband_ε2": {"0.5 eV": 37, "0.75 eV": 31, "1 eV": 16, "1.25 eV": 13, "1.5 eV": 9.6, "2 eV": 13, "3 eV": 13, "5 eV": 6.3}, "colour_CIELAB": {"L*": 71, "a*": -1, "b*": 0, "C*": 1}, "sunlight_absorbed_by_an_opaque_piece_percent": 54, "daylight_through_a_10_nm_film_percent": 32, "width_of_hyperbolic_range_eV": 0.0, "absorption_of_a_small_sphere_in_water_um2_per_um3": {"400 to 700 nm": 15, "700 to 1350 nm": 9.1}, "mean_interband_ε2_from_800_to_2500_nm": 20}, "ground_state": {"method": "r²SCAN", "program": "dft", "energy_above_hull_meV_per_atom": 91, "magnetic_order": "none"}, "notes_on_the_results": {"notes": ["The free electrons' plasma energy is 2.66 eV (3.6 along a, 2.2 along b and 1.9 along c). The plasmon is given for light polarised along a, where the crystal conducts best. That polarisation's ε₁ first rises through zero at 1.49 eV, but with an ε₂ of 6.4 that is too damped to count as a plasmon. The lowest zero that is sharp, or has little loss, is the plasmon at 12.67 eV.", "Up to 8 eV, the mean ε₂ of the transitions between bands has a local peak of 13 at 2.2 eV. For light polarised along a, the ε₂ of the transitions between bands is already over 1 at 0.3 eV, the lowest energy that is looked at, so no onset is given. A clear window, in which it stays under 1 just above the plasmon, is looked for only where the plasmon lies under 5 eV.", "At 633 nm, depending on the polarisation, it reflects 39% along a, 38% along b and 46% along c, a contrast of 8 points.", "Between 0.5 and 5 eV, a small sphere of it in water absorbs with its most prominent peak at 1.44 eV, where its cross-section for each volume is 12 μm² per μm³ and ε is −1.8 + 6.9i for the polarisation that absorbs most. By 5 eV that cross-section has risen further, to 79. The sphere's plasmon needs ε₁ near −3.5 and a small ε₂.", "From 3.07 eV to 3.90 eV, ε₁ is negative for one polarisation and positive for another, and that is the widest of several such stretches. But to count as hyperbolic it has to be larger in size than ε₂ in both, and no such range is 0.05 eV wide. Within that stretch it comes nearest at 3.76 eV, where ε is −1.9 + 12i along a, 2.4 + 12i along b and −0.73 + 9.1i along c."]}, "run_times": {"this_property": ["r²SCAN single point with independent-particle optics (16 atoms, 160 k-points, 40-point k-mesh for the optics, 211 bands, k·p interpolation between the k-points): 44 s on 16 vCPUs (AMD EPYC)."]}}